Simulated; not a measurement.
{"formula": "Y2In", "space_group": "P6_3/mmc", "property": "electric field gradients and quadrupole couplings", "method": {"name": "r²SCAN", "program": "dft", "known_error": "In our tests on 74 crystals, none a known magnet or with a U, 83 quadrupole couplings lay typically 10% from the measured ones, but small ones can be far off, and in four salts with nearly degenerate d orbitals Fe's Mössbauer splittings were mostly 1.6 to 3 times too large."}, "notes": ["The gradients are for atoms at rest. Vzz is the tensor's principal value of largest size. A coupling is the size of eQVzz/h, for the isotope's tabulated quadrupole moment Q (Stone, IAEA, INDC(NDS)-0833, 2021). A site's number counts its element's sites in the structure's order.", "Spin–orbit coupling is left out, which can move the gradients at and beside In. In our tests it moved some heavy elements' by next to nothing, and Bi's in Bi₂Se₃ by over half.", "The gradients are those of the magnetic state, whose order, uneven filling of the orbitals or slight distortion can give a site a gradient or an asymmetry that the structure's symmetry forbids. Where it makes a site's atoms differ, the largest is given. An NQR line leaves out the hyperfine field of that order, which would split it."], "caution": "Some of these results are doubtful; see the notes after them.", "structure": {"cell": {"a": 5.39, "c": 6.775}, "sites": [["Y", "2a", 0, 0, 0], ["Y", "2c", "1/3", "2/3", 0.25], ["In", "2d", "1/3", "2/3", 0.75]], "relaxed_in": "r²SCAN", "starting_structure": "a measured one from the Crystallography Open Database"}, "values": {"sites": {"Y1": {"Vzz_1e21_V_per_m2": -1.75, "asymmetry": 0.0}, "Y2": {"Vzz_1e21_V_per_m2": 2.24, "asymmetry": 0.0}, "In": {"Vzz_1e21_V_per_m2": 2.43, "asymmetry": 0.0, "Vzz_axis": "along c (towards a neighbouring Y)", "isotope": "115In", "quadrupole_coupling_size_MHz": 45.4, "highest_NQR_line_MHz": 7.56}}}, "ground_state": {"method": "r²SCAN", "program": "dft", "energy_above_hull_meV_per_atom": 0, "magnetic_order": "ferromagnetic"}, "notes_on_the_results": {"notes": ["By Löwdin's projections, In's p orbital along the axis of Vzz holds 0.89 electrons, and the two across it 0.93 each on average. These counts move charge from anions to cations, so they compare only between sites with like neighbours, and to about 0.03 electron. So small an imbalance says little about the gradient.", "At Y1 and Y2, a coarser mesh of k-points may change the gradient by up to a quarter, or by 0.04 × 10²¹ V/m² where it is small.", "The remaining notes are on the crystal's structure and ground state.", "DFT often gives a metal weak moments that the real one lacks, so this one's may not be real."]}, "run_times": {"this_property": ["r²SCAN single point with electric field gradients, 2 runs (6 atoms, spin-polarised): 19 s (2,700 k-points) and 43 s (1,440 k-points) on 16 vCPUs.", "r²SCAN single point (6 atoms, 1,152 k-points, spin-polarised): 90 s on 4 vCPUs (Intel Xeon).", "Together these used 23 vCPU-minutes."]}}